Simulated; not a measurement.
{"formula": "Ti4Mn3Rh", "space_group": "Pmmm", "property": "magnetic moments under pressure", "method": {"name": "r²SCAN, from cells of slightly less and more volume with the shape and atoms relaxed, at 0 K", "program": "dft", "known_error": "In our tests of r²SCAN on three strongly magnetic metals, the net moment's fall with pressure was within 12% of the measured one in two of them, but three times too small in YFe₂, and in 29 crystals whose d ln m/d ln V was 1 or more, another meta-GGA found no magnetic order in half, and typically differed by a factor of two in the rest."}, "notes": ["r²SCAN can give V, Cr or Mn moments that are too large, or that the real metal lacks, and may then make it far too soft. In one test, on ten metals in which a third or more of the atoms were of those elements and had at least 1 μB, three bulk moduli were 24 to 43% below the measured ones, and the rest within 18%.", "The remaining notes are on the crystal's structure and ground state.", "r²SCAN can give a metal moments that are too large, or that the real one lacks, and can choose the wrong order."], "structure": {"cell": {"a": 3.014, "b": 4.302, "c": 8.456}, "sites": [["Ti", "1a", 0, 0, 0], ["Ti", "1c", 0, 0, 0.5], ["Ti", "2r", 0, 0.5, 0.2405], ["Mn", "1f", 0.5, 0.5, 0], ["Mn", "2s", 0.5, 0, 0.2487], ["Rh", "1h", 0.5, 0.5, 0.5]], "relaxed_in": "r²SCAN", "starting_structure": "a calculated one from the Alexandria database"}, "values": {"log_moment_slope_with_log_volume": 7.39, "hydrostatic_bulk_modulus_GPa": 129}, "ground_state": {"method": "r²SCAN", "program": "dft", "energy_above_hull_meV_per_atom": 17, "magnetic_order": "ferrimagnetic"}, "notes_on_the_results": {"notes": ["With 2% less and more volume (steps of 0.02 in ln V), and the shape and atoms relaxed, in the same magnetic order, the pressure changes by +3.02 and −2.16 GPa, which is a bulk modulus of 129 GPa. Each 1% of volume changes a by 0.34%, b by 0.29% and c by 0.37%.", "The integral of the spin density's size, which is 0.97 μB per atom, changes by −12.42% when squeezed and by +17.13% when stretched, so d ln m/d ln V is 7.39. The net moment changes by −0.088 and +0.162 μB per formula unit.", "The remaining notes are on the crystal's structure and ground state.", "Another structure of this formula, one built by analogy with a form of Ti₄Mn₃Fe, in space group P4/mmm, lies 17 meV per atom below the crystal."]}, "run_times": {"this_property": ["r²SCAN relaxation in a fixed cell, 8 runs (8 atoms, 800 k-points, spin-polarised, 3 steps): 24 to 32 s each on 16 vCPUs (AMD EPYC), summing to 3.8 min."]}}